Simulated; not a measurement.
{"formula": "CaSiO3", "space_group": "P-1", "property": "point defect", "of": {"defect": "P on Si's site", "site": ["Si", "2i", 0.2308, 0.1119, 0.3149]}, "method": {"name": "DD-RSH-CAM supercell at one k-point, with the atoms held where r²SCAN left them after a search in PBEsol, and corrected for its size", "program": "VASP 6.6.1, with our DFT code for the band gap and the permittivities, and pydefect 0.10.1 for the correction", "known_error": "Seventeen donors' levels were 0.19 eV from measured ones on average, but the six deeper than 0.1 eV were 0.4 off and the worst 1.7."}, "notes": ["VASP then ran DD-RSH-CAM on four of the defect's structures and on the perfect cell, with the atoms held. Those are the states that were stable in r²SCAN or might become so, and the hybrid hasn't tested any other charge. The valence-band top is the perfect cell's highest level, moved by r²SCAN's step from its k-point to the true top, and the gap of 9.1 eV is DD-RSH-CAM's by our DFT code. DD-RSH-CAM's share of exact exchange falls from 100% at short range to 37% at long range, which is the inverse of the crystal's electronic permittivity, and is half way between at 0.3 Å.", "Only the nearest neighbours are listed, so longer bonds may be left out.", "In our tests on nine oxides of Zn, Cd or main-group metals, DD-RSH-CAM's gap was always wider than the measured one, by 0.7 eV on average. So this gap may be too wide, and levels may lie nearer one edge or both than is given.", "The remaining notes are on the crystal's structure and ground state.", "The gap in r²SCAN is typically 20 to 30% too narrow, by our tests."], "caution": "Some of these results are doubtful; see the notes after them.", "structure": {"cell": {"a": 7.075, "b": 7.32, "c": 7.925, "alpha": 103.42, "beta": 95.33, "gamma": 90.05}, "sites": [["Ca", "2i", 0.0289, 0.2509, 0.0054], ["Ca", "2i", 0.2602, 0.9235, 0.6996], ["Ca", "2i", 0.2633, 0.4293, 0.7039], ["Si", "2i", 0.2302, 0.5462, 0.3152], ["Si", "2i", 0.2308, 0.1119, 0.3149], ["Si", "2i", 0.4434, 0.7763, 0.103], ["O", "2i", 0.0346, 0.5634, 0.1983], ["O", "2i", 0.0357, 0.036, 0.1963], ["O", "2i", 0.2348, 0.1266, 0.5183], ["O", "2i", 0.2358, 0.6328, 0.5199], ["O", "2i", 0.2724, 0.3208, 0.2801], ["O", "2i", 0.2998, 0.731, 0.9288], ["O", "2i", 0.3298, 0.2267, 0.9021], ["O", "2i", 0.4063, 0.6293, 0.2296], ["O", "2i", 0.4075, 0.9877, 0.2273]], "relaxed_in": "r²SCAN", "starting_structure": "a measured one from the Crystallography Open Database"}, "values": {"host_band_gap_eV": 9.05, "stable_charges": [1, -1], "transition_levels": [{"charges": "+1/-1", "above_valence_band_eV": 7.15, "below_conduction_band_eV": 1.91}]}, "ground_state": {"method": "r²SCAN", "program": "our DFT code", "energy_above_hull_meV_per_atom": 0, "magnetic_order": "none"}, "notes_on_the_results": {"notes": ["Charges from +1 to −1 were calculated, in a supercell of 60 atoms whose images lie 9.5 Å apart. There, at one mean-value k-point, away from Γ, VASP relaxed 14 defect structures with PBEsol, and then, with r²SCAN, the best at each charge that the defect held. A relaxation stops, often at its first step in the second functional, once it is predicted to gain under 4 meV more in the first or 8 meV in the second, and that gain is counted. One that runs out of steps may have up to 50 meV left. The size correction (after Kumagai and Oba) uses a static permittivity of 6.8 to 7.3 by axis. Of three sites it is on the one that is lowest at a charge of +1, by 0.11 and 0.12 eV in PBEsol. Its other charges were started only there, and on another site its levels may differ.", "As the Fermi level rises through the gap, the defect's charge goes from +1 to −1. (+1/−1) lies 7.15 eV above the valence-band top and 1.91 eV below the conduction-band bottom. It takes more than one electron at once (negative U), and there the charge 0 lies 1.18 eV higher.", "Counting from the valence-band top, the study from r²SCAN's energies, in HSE06's gap of 6.7 eV, has (+1/0) at 5.13 eV; (0/−1) at 5.14 eV. That puts (+1/0) 1.53 eV and (0/−1) 1.53 eV below HSE06's conduction-band bottom. That study's energy at a charge of 0 isn't plain r²SCAN's, whose self-interaction tends to spread a carrier. The trapped electron's energy is taken from its orbital, as calculated in the same structure without that carrier. Not all of that study's levels are settled.", "At a charge of +1, it has 4 O at 1.50 to 1.57 Å, where Si had 4 O at 1.59 to 1.66 Å. At a charge of −1, it has 3 O at 1.54 to 1.68 Å, where Si had 4 O at 1.59 to 1.66 Å (of which 1 O is now 2.96 Å away), and lies 1.3 Å off the site.", "At a charge of −1, DD-RSH-CAM leaves a force of 1.0 eV/Å, net of any in the perfect cell, on an atom, so that state might gain up to some tenths of an eV by relaxing. With self-interaction taken out, the study in r²SCAN traps an electron 1.53 eV from the conduction-band bottom, at a charge of 0. Methods can differ by half an eV or more on such a carrier, even on one structure."]}, "run_times": {"this_property": ["Our DFT code, r²SCAN DFPT permittivity and Born charges with their ground state (30 atoms, 24 k-points, further k-points of its own for the field's response): 25 s on 16 vCPUs (AMD EPYC).", "Our DFT code, RPA@r²SCAN dielectric matrix at one q-point with its ground state (30 atoms, 2 k-points, 1,658 empty bands, 150 eV screening cutoff): 55 s on 16 vCPUs (AMD EPYC).", "Our DFT code, DD-RSH-CAM single point (30 atoms, 18 k-points): 3.3 min on 16 vCPUs (AMD EPYC).", "Our DFT code, DD-RSH-CAM's screened stand-in single point with band energies (30 atoms, 18 k-points, bands at 1 k-point): 3.1 min on 16 vCPUs (AMD EPYC).", "Our DFT code, r²SCAN single point (30 atoms, 24 k-points): 17 s on 4 vCPUs (AMD EPYC).", "Our DFT code, HSE06 single point with band energies (30 atoms, 18 k-points, bands at 1 k-point): 2.3 min on 16 vCPUs (AMD EPYC).", "Our DFT code, r²SCAN single point with band energies (30 atoms, 48 k-points, bands at 4 k-points): 10 s on 16 vCPUs (AMD EPYC).", "Our DFT code, r²SCAN DFPT Γ-point phonons, permittivity and Born charges with their ground state (30 atoms, 24 k-points, further k-points of its own for the field's response): 79 s on 16 vCPUs (Intel Xeon).", "pydefect, finite-size charge corrections, 20 runs: 2 to 4 s each on 4 vCPUs (AMD EPYC), summing to 58 s.", "Its runs, timed or not, include those on the perfect crystal, and the semilocal search for the defect's structures."]}}